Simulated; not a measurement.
{"formula": "CoFe2O4", "space_group": "Imma", "property": "relaxed structure and ground state", "method": {"name": "rVV10", "program": "VASP 6.6.1", "in_general": "The crystal is relaxed with density functional theory in VASP, a plane-wave PAW code, using rVV10, a nonlocal van der Waals functional, with spin. DFT starts from a learned potential's guess (PET-MAD or PET-OMat) where that lies near the starting structure, and from the starting structure too where the guess goes far. A few collinear magnetic orders are tried wherever a moment survives, and the relaxation keeps the starting symmetry unless such an order lowers it. All this is at 0 K, for perfectly ordered crystals, without zero-point energy, spin–orbit coupling or a Hubbard U. VASP gives the energies, forces and stresses, and our own optimiser moves the atoms and the cell, with the stress corrected for the finite cutoff.", "caveats": ["This functional's exchange is a GGA's, which makes a magnetic insulator's gap far too narrow, or closes it. In our test rev-vdW-DF2 gave NiCl₂ 1.0 eV, where HSE06 gave 4.2.", "The ground state's runs didn't search the filling of the open d or f shell, so a state of lower energy, perhaps with a gap, may have been missed.", "The real crystal is a cubic spinel that is mostly inverse, with Co and Fe mixed on the octahedral sites. This is an ordered model of the wholly inverse one, in Imma, whose a and b axes lie at 45° to the cube's."]}, "notes": ["This functional's exchange is a GGA's, which makes a magnetic insulator's gap far too narrow, or closes it. In our test rev-vdW-DF2 gave NiCl₂ 1.0 eV, where HSE06 gave 4.2."], "values": {"volume_Å3_per_atom": 10.26, "density_g_per_cm3": 5.43, "formation_energy_eV_per_atom": -1.327, "band_gap_eV": 0.0, "magnetic_order": "ferrimagnetic", "net_spin_moment_μB_per_formula_unit": 0.26, "largest_atomic_spin_moment_μB": 3.31}, "structure": {"cell": {"a": 5.82, "b": 5.942, "c": 8.306}, "sites": [["Co", "4a", 0, 0, 0], ["Fe", "4c", 0.25, 0.25, 0.25], ["Fe", "4e", 0, 0.25, 0.6284], ["O", "8h", 0, 0.0081, 0.241], ["O", "8i", 0.2264, 0.25, 0.007]], "relaxed_in": "rVV10", "starting_structure": "a guess, made by putting its elements into the structure of NiFe2O4 from the Materials Project", "before_relaxation": {"space_group": "Imma", "cell": {"a": 5.936, "b": 5.939, "c": 8.341}, "sites": [["Co", "4a", 0, 0, 0], ["Fe", "4c", 0.25, 0.25, 0.25], ["Fe", "4e", 0, 0.25, 0.6225], ["O", "8h", 0, 0.0135, 0.2477], ["O", "8i", 0.2404, 0.25, 0.0084]]}}, "notes_on_the_results": {"notes": ["Relaxed CoFe₂O₄: space group Imma, 14 atoms in the primitive cell, 10.26 Å³ per atom, 5.43 g/cm³", "Neighbours: Co has 6 O (4 at 1.99 and 2 at 2.00 Å) [CoO₆ octahedron, angles 83 to 97°]. Fe1 has 6 O (2 at 2.02 and 4 at 2.05 Å) [FeO₆ octahedron, angles 85 to 95°]. Fe2 has 4 O (2 at 1.88 and 2 at 1.95 Å) [FeO₄ tetrahedron]. O1 has 3 Fe (1 at 1.88 and 2 at 2.05 Å) and 1 Co at 2.00 Å. O2 has 2 Fe at 1.95 and 2.02 Å and 2 Co at 1.99 Å. The shortest Fe–Fe distance is 2.91 Å, Co–Fe 2.94 Å and Co–Co 2.97 Å.", "Formation energy: −1.327 eV per atom, from ferromagnetic hcp Co (space group P6_3/mmc), ferromagnetic bcc Fe (space group Im-3m) and O₂ molecules.", "Magnetism: ferrimagnetic, with a net moment of 0.26 μB per formula unit (μ₀M = 0.042 T). Spins are parallel out to 2.91 Å, and opposed in all of the Fe1–Fe2 pairs at 3.46 Å and in none of the Fe2–Fe2 pairs at 3.54 Å. The moments within atomic spheres, whose radii are about 0.4 of each atom's shortest bond and so grow with it, are Co 0.34, Fe1 3.31, Fe2 −3.12, O2 −0.03 μB.", "This is the lowest state found from 26 collinear starts. On one structure close to the final one, rougher runs with fewer k-points give the states these energies in meV per Fe, by the share of pairs that are opposed: this order (none of Fe1–Fe1 at 2.91 Å and all of Fe1–Fe2 at 3.46 Å), −214; none of Fe1–Fe1 at 2.91 Å and 2/3 of Fe1–Fe2 at 3.46 Å, −96; all of Fe1–Fe1 at 2.91 Å and half of Fe1–Fe2 at 3.46 Å, −7.2; parallel (1.0 to 3.1 μB on Fe), 0. With each relaxed and with the full k-points, this state lies 68 meV per Fe below parallel spins. The list leaves out further states, from +50 up.", "Band gap (rVV10): none, so it is a metal. The density of states at the Fermi level, averaged over about 0.1 eV, is 0.44 per eV per atom. Its spin polarisation is 24%, in favour of the majority spin."]}, "run_times": {"this_calculation": ["The learned potential PET-OMat, first guess at the structure, which DFT may not use (14 atoms): 10 s on 4 vCPUs (Intel Xeon).", "VASP, rVV10 single point, 26 runs (14 atoms): from 71 s (5×5×5 k-mesh, light settings) to 61 min (128 k-points, spin-polarised, light settings) on 16 vCPUs, summing to 6.7 h.", "VASP, rVV10 single point, 7 runs (28 atoms, 64 k-points, spin-polarised, light settings): 7.6 to 68 min each on 32 vCPUs, summing to 3.2 h.", "The learned potential PET-OMat, finite-difference Hessian to precondition DFT's relaxation, 6 runs (14 atoms): 8 to 11 s each on 4 vCPUs, summing to 59 s.", "VASP, rVV10 relaxation, 6 runs (14 atoms, spin-polarised): from 17 min (144 k-points, 5 steps) to 1.8 h (5×5×5 k-mesh, 12 steps) on 16 vCPUs, summing to 6.8 h.", "VASP, rVV10 single point with band energies (14 atoms, 7×7×7 k-mesh, bands at 153 k-points, spin-polarised): 16 min on 16 vCPUs (AMD EPYC).", "Together these used 323 vCPU-hours."]}}